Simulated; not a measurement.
{"formula": "Nb2Ru5AlSi2", "space_group": "P4/mbm", "property": "optical response and colour of a metal", "method": {"name": "r²SCAN", "program": "dft", "known_error": "In our tests on 21 metals, its reflectance near 633 nm missed the measured one by 4 percentage points in the median, but by 19 to 28 in copper, TiN and AuAl₂, and in an earlier test by 38 in VN."}, "notes": ["The spectrum is that of independent particles, without local fields or spin–orbit coupling. The free electrons' damping isn't calculated, but taken as 0.1 eV. The transitions between bands are smeared by 0.1 eV, and their lifetimes, which would smooth peaks and dips, are left out.", "A reflectance is a flat surface's at normal incidence, and the colour is that of its mirror reflection in daylight. They and ε are means over polarisations. The film is free-standing and has that mean ε, and the sunlight is AM1.5G. The sphere is far smaller than the wavelength, and a value for a range is a mean over photon energy. The dip is the lowest clear local minimum from 390 to 750 nm, and its place is only rough.", "The lowest plasmon is taken as the first energy at which ε₁ rises through zero with an ε₂ under 2, or under 5 if that zero is sharp. The strongest peak of energy loss can lie far higher. Over 8 eV ε₁ often grazes zero, so the plasmon can be many eV wide, and another zero could have counted. Its energy hasn't been tested against measurement."], "values": {"unscreened_plasma_energy_of_free_electrons_eV": 2.72, "least_unscreened_plasma_energy_over_polarisations_eV": 1.48, "polarisation_of_plasmon_and_onset": "along c", "lowest_plasmon_eV": 22.31, "interband_onset_eV": null, "reflectance_percent": {"450 nm": 52, "550 nm": 49, "633 nm": 53, "650 nm": 53}, "permittivity_at_633_nm": {"ε1": 9.0, "ε2": 25}, "dip_in_reflectance": {"wavelength_nm": 550, "reflectance_percent": 49}, "interband_ε2": {"0.5 eV": 13, "0.75 eV": 24, "1 eV": 30, "1.25 eV": 28, "1.5 eV": 33, "2 eV": 24, "3 eV": 24, "5 eV": 9.2}, "colour_CIELAB": {"L*": 76, "a*": 2, "b*": -2, "C*": 3}, "sunlight_absorbed_by_an_opaque_piece_percent": 45, "daylight_through_a_10_nm_film_percent": 20, "width_of_hyperbolic_range_eV": 0.11, "absorption_of_a_small_sphere_in_water_um2_per_um3": {"400 to 700 nm": 9.0, "700 to 1350 nm": 3.3}, "mean_interband_ε2_from_800_to_2500_nm": 26}, "structure": {"cell": {"a": 9.635, "c": 3.078}, "sites": [["Nb", "4g", 0.1744, 0.6744, 0], ["Ru", "2c", 0, 0.5, 0.5], ["Ru", "8j", 0.0642, 0.2054, 0.5], ["Al", "2a", 0, 0, 0], ["Si", "4g", 0.3708, 0.8708, 0]], "relaxed_in": "r²SCAN", "starting_structure": "a calculated one from the Alexandria database"}, "ground_state": {"method": "r²SCAN", "program": "dft", "energy_above_hull_meV_per_atom": 83, "magnetic_order": "none"}, "notes_on_the_results": {"notes": ["The free electrons' plasma energy is 2.72 eV (1.5 across c and 4.2 along c). The plasmon is given for light polarised along c, where the crystal conducts best. That polarisation's ε₁ first rises through zero at 0.55 eV, but with an ε₂ of 21 that is too damped to count as a plasmon. The lowest zero that is sharp, or has little loss, is the plasmon at 22.31 eV.", "Up to 8 eV, the mean ε₂ of the transitions between bands has a local peak of 33 at 1.5 eV. For light polarised along c, the ε₂ of the transitions between bands is already over 1 at 0.3 eV, the lowest energy that is looked at, so no onset is given. A clear window, in which it stays under 1 just above the plasmon, is looked for only where the plasmon lies under 5 eV.", "The absorption of a small sphere of it in water has no strong, clear peak between 0.5 and 5 eV, but rises to 57 μm² per μm³ by 5 eV. The sphere's plasmon needs ε₁ near −3.5 and a small ε₂.", "From 0.36 eV to 0.47 eV the crystal is hyperbolic: ε₁ is negative for one polarisation and positive for another, and in both larger in size than ε₂. The loss matters least at 0.44 eV, where ε is 26 + 19i across c and −37 + 26i along c. Its lower end is set by the positive ε₁, and just beyond it ε is 24 + 25i across c. Its upper end is set by the negative ε₁, and just beyond it ε is −22 + 23i along c."]}, "run_times": {"this_property": ["r²SCAN single point with independent-particle optics (20 atoms, 224 k-points, 112-point k-mesh for the optics, 278 bands, k·p interpolation between the k-points): 8.3 min on 4 vCPUs (Intel Xeon)."]}}